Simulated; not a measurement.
{"material": "amorphous SiO₂/largely crystalline HfO₂ with an oxide layer of 50% Dy and 50% Ta", "family": "dipole layers between amorphous silica and largely crystalline hafnia", "design": {"dopant": "Ta", "codopant": "Dy", "share": 50}, "added_cations_1e14_per_cm2": {"Dy": 3.63, "Ta": 3.63}, "method": "Learned potentials made this structure. NEP89 quenched the two films, and PET-MAD relaxed them, and then, with every mass set to 25 u, melted the middle of the stack at 5000 K, held it at 3200 K for 4.5 ps, cooled it to 1400 K in 9 ps and then to 100 K, and relaxed it. r²SCAN in our DFT code at 500 eV (PAW, Γ point, dipole correction) then relaxed it for up to 12 steps, towards 0.12 eV/Å. Atoms tagged 0 stayed where the potentials put them, and those tagged 2 moved as one body. The undoped stacks' and crystalline oxides' values were calculated beforehand in our DFT code, with the same PAW files. A threshold shift is the vacuum step of a blank, which is the same stack with a layer of HfO₂, less this stack's. The learned potential is poor for open 4f shells, so it melted Y in place of Dy, and only the DFT relaxation tells the two apart. There Dy is trivalent, with its 4f electrons held in the core, so their levels are left out of the gap.", "check_against_measurements": "This method missed its check: for six elements, differences between mean shifts were 0.32 V off, where 0.25 was allowed and predicting no change gives 0.44. That supports a large change's direction, and not its size. The other quantities are unchecked. Measured with Dy alone, in other stacks: about −0.25 V from a 1 nm cap, of which an unknown share reached the interface (Van Elshocht et al., Journal of Vacuum Science and Technology B 27, 209, 2009).", "limits": "There is no silicon channel, gate metal or fixed charge, and the layer was put at the interface by hand. The potentials have no explicit long-range electrostatics. PET-MAD's energies favour large dipoles more than r²SCAN's do, so it probably exaggerates differences between layers. The slab's free faces can set its gap. The melt's height is fixed by an assumed volume for each oxide, which the added thickness mostly repeats.", "note": "This is one small glass. Its step scatters from glass to glass by 0.6 to 1.2 V, depending on the layer, so only the mean of many is a prediction. A state's shares are as our DFT code divides it among the atoms, and another division would give other shares.", "caution": "Some of these results are doubtful; see the notes after them.", "zero_of_the_shifts": "The blank only adds HfO₂ to HfO₂, which should shift nothing, yet its vacuum step lies 0.26 ± 0.05 V from that of the stack with no layer, for an unknown cause. So the zero of these shifts is unsure by about that much, and those from the blank were mostly more negative than the measured ones. This layer's mean shift is negative from the blank and positive from the stack with no layer, so the calculation doesn't show which way it moves a threshold.", "threshold_shift_of_all_cells_V": {"mean": -0.116, "standard_error": 0.074, "cells": 128, "mean_from_the_stack_with_no_layer": 0.149}, "r2SCAN": {"vacuum_step_hafnia_less_silica_eV": -1.863, "slab_gap_eV": 3.285, "highest_filled_state_shares": {"Si": 0.03, "O": 0.96, "Hf": 0.0, "Dy": 0.01, "Ta": 0.0}, "lowest_empty_state_shares": {"Si": 0.0, "O": 0.36, "Hf": 0.14, "Dy": 0.01, "Ta": 0.5}, "threshold_shift_V": 0.337, "largest_force_left_eV_per_angstrom": 0.109, "dopants": {"Dy": {"effective_coordination_number": 5.02, "oxygen_bond_angstrom": 2.237, "share_of_its_oxygens_on_Si": 0.68, "share_of_its_oxygens_on_Hf": 0.32}, "Ta": {"effective_coordination_number": 5.22, "oxygen_bond_angstrom": 1.962, "share_of_its_oxygens_on_Si": 0.14, "share_of_its_oxygens_on_Hf": 0.76}}, "Si_O_Si_bridges": 41, "oxygens_on_one_Si": 14, "O_O_bonds": 0}, "structure_from_the_learned_potentials": {"cell_angstrom": [10.5, 10.5, 30.0], "elements": "Si Si O O Si O Si O Si Si O O O O O O Si O O Si O O Si O O O O O Si O O O O Si O O Si Si O O Si O Si Si O O Si Si O O O O O O Si O O O O O O O Si O O Si O Si Si O O Si O O O Hf Hf O Hf Hf O Hf Hf O O O O O O Hf O O O O O O O O O Hf Hf O O O Hf Hf O O O Hf O O O O Hf O Hf O O Hf Hf O Hf Hf Hf Hf O O O O O Hf O Hf O O O O O Hf O O O Hf O Dy Ta O Ta O O O Ta O O O O O Ta O O Dy O O Dy O O Dy", "tags": "101011110001111000100001101100000001100111100011101010011100011000010001112212221112122122111221222121121112122221211122121121211122221121211122111111111111111111111111", "positions_angstrom": [[9.717, 1.449, 13.958], [3.743, 7.962, 6.405], [5.069, 5.535, 13.247], [6.683, 7.696, 8.3], [8.19, 6.365, 11.419], [1.224, 7.764, 9.766], [4.8, 8.668, 11.754], [2.691, 5.602, 9.509], [7.82, 4.75, 7.458], [2.595, 2.684, 7.734], [5.491, 1.182, 6.571], [1.076, 9.351, 12.719], [6.992, 6.366, 14.601], [3.632, 9.542, 12.493], [5.602, 9.729, 10.754], [7.615, 5.301, 8.976], [2.109, 6.927, 8.714], [10.08, 1.79, 8.571], [6.752, 6.774, 10.738], [6.416, 6.373, 9.184], [4.412, 10.348, 8.533], [3.906, 3.559, 8.054], [4.159, 0.345, 6.997], [8.637, 7.175, 12.762], [4.088, 7.395, 11.076], [9.396, 4.462, 7.295], [0.65, 2.145, 13.53], [4.279, 1.476, 10.712], [6.806, 7.455, 6.688], [1.114, 6.364, 7.582], [6.284, 1.548, 9.068], [2.072, 2.208, 9.171], [2.573, 7.153, 5.553], [4.028, 4.717, 9.175], [5.128, 5.672, 8.522], [0.156, 3.323, 10.643], [10.099, 7.963, 9.808], [6.64, 1.864, 7.502], [7.368, 5.939, 6.433], [3.319, 3.107, 12.701], [0.023, 10.159, 11.807], [8.123, 4.834, 11.936], [8.584, 6.74, 14.331], [9.496, 8.738, 6.76], [3.752, 9.564, 6.105], [1.523, 3.654, 7.061], [2.466, 8.932, 13.436], [0.593, 2.033, 9.837], [4.399, 4.139, 10.648], [0.493, 5.216, 5.365], [5.856, 2.413, 20.976], [6.892, 3.44, 7.225], [8.654, 2.665, 13.792], [9.544, 8.254, 8.321], [1.056, 6.641, 5.99], [9.446, 6.609, 10.409], [9.731, 9.154, 10.81], [0.701, 0.74, 10.817], [3.296, 7.754, 7.969], [2.926, 1.389, 6.844], [8.011, 1.134, 7.105], [9.45, 0.318, 12.828], [4.504, 2.756, 11.658], [10.473, 7.84, 5.808], [5.292, 7.533, 6.072], [9.605, 1.288, 7.077], [10.063, 10.273, 6.695], [5.2, 0.5, 9.805], [0.107, 3.94, 6.357], [7.954, 8.522, 6.218], [10.096, 2.412, 5.968], [5.528, 6.895, 14.045], [0.063, 0.774, 18.692], [7.956, 7.92, 19.058], [1.937, 4.148, 22.818], [8.656, 0.646, 24.2], [1.932, 2.457, 19.124], [4.655, 7.652, 22.624], [3.41, 0.649, 24.209], [6.071, 2.398, 23.099], [7.97, 0.368, 19.428], [1.987, 6.152, 19.205], [9.057, 0.774, 17.293], [9.907, 4.151, 22.614], [8.494, 2.648, 20.406], [9.906, 0.65, 22.618], [4.706, 2.402, 24.576], [5.504, 9.456, 20.664], [4.656, 0.652, 22.622], [0.823, 5.899, 23.1], [5.605, 7.49, 18.769], [8.43, 5.491, 20.327], [9.701, 0.87, 15.473], [9.904, 7.65, 22.614], [1.936, 7.651, 22.819], [0.503, 7.584, 18.804], [9.954, 2.401, 24.574], [7.514, 9.4, 24.623], [7.513, 5.894, 24.628], [6.382, 9.475, 18.454], [6.07, 9.399, 23.102], [5.637, 1.026, 18.888], [3.005, 6.602, 17.588], [2.263, 2.399, 24.635], [1.426, 9.347, 19.226], [9.642, 0.785, 20.556], [2.815, 8.085, 19.858], [2.264, 9.399, 24.634], [0.787, 3.314, 15.802], [3.408, 7.649, 24.211], [7.185, 0.648, 22.808], [4.656, 4.156, 22.624], [1.936, 0.649, 22.821], [3.11, 1.591, 15.079], [0.823, 2.398, 23.103], [0.537, 2.365, 20.868], [2.776, 6.427, 15.677], [5.929, 5.942, 20.861], [9.955, 9.395, 24.574], [8.659, 7.645, 24.2], [9.953, 4.25, 20.493], [7.512, 2.396, 24.623], [4.431, 0.809, 20.559], [4.595, 7.543, 20.531], [0.822, 9.398, 23.102], [10.071, 4.592, 16.528], [7.186, 4.149, 22.809], [1.737, 9.704, 17.285], [3.341, 2.538, 20.686], [2.694, 0.338, 19.819], [7.182, 7.647, 22.816], [3.408, 4.148, 24.21], [9.954, 5.896, 24.571], [8.659, 4.146, 24.199], [0.774, 5.639, 20.913], [0.257, 3.995, 18.601], [4.705, 5.9, 24.586], [0.308, 9.676, 20.888], [2.262, 5.899, 24.63], [4.468, 4.208, 20.414], [0.639, 6.144, 16.462], [7.927, 9.663, 17.142], [4.707, 9.401, 24.58], [6.068, 5.896, 23.107], [2.752, 1.644, 17.576], [9.43, 7.7, 17.312], [7.235, 6.188, 19.126], [4.771, 9.9, 17.164], [6.997, 2.381, 19.258], [5.734, 8.148, 13.028], [1.481, 4.738, 13.309], [6.135, 4.108, 19.013], [3.156, 0.13, 16.43], [9.184, 5.216, 14.663], [5.9, 2.727, 12.395], [8.311, 5.719, 17.581], [2.477, 7.298, 13.645], [2.672, 9.488, 14.939], [2.23, 3.143, 14.411], [3.42, 5.883, 20.712], [4.608, 7.145, 15.329], [6.923, 4.08, 13.568], [3.168, 4.532, 15.343], [2.922, 4.212, 18.971], [10.144, 3.992, 12.554], [7.978, 2.415, 17.573], [9.181, 7.867, 15.242], [3.165, 5.686, 12.133]]}, "structure_after_r2SCAN": {"cell_angstrom": [10.5, 10.5, 30.0], "elements": "Si Si O O Si O Si O Si Si O O O O O O Si O O Si O O Si O O O O O Si O O O O Si O O Si Si O O Si O Si Si O O Si Si O O O O O O Si O O O O O O O Si O O Si O Si Si O O Si O O O Hf Hf O Hf Hf O Hf Hf O O O O O O Hf O O O O O O O O O Hf Hf O O O Hf Hf O O O Hf O O O O Hf O Hf O O Hf Hf O Hf Hf Hf Hf O O O O O Hf O Hf O O O O O Hf O O O Hf O Dy Ta O Ta O O O Ta O O O O O Ta O O Dy O O Dy O O Dy", "tags": "101011110001111000100001101100000001100111100011101010011100011000010001112212221112122122111221222121121112122221211122121121211122221121211122111111111111111111111111", "positions_angstrom": [[9.669, 1.688, 13.839], [3.743, 7.962, 6.405], [5.007, 5.709, 13.19], [6.683, 7.696, 8.3], [8.113, 6.506, 11.398], [1.223, 7.752, 9.778], [4.764, 8.822, 11.707], [2.694, 5.608, 9.52], [7.82, 4.75, 7.458], [2.595, 2.684, 7.734], [5.491, 1.182, 6.571], [1.039, 9.628, 12.833], [6.949, 6.495, 14.517], [3.615, 9.749, 12.416], [5.622, 9.841, 10.745], [7.615, 5.301, 8.976], [2.109, 6.927, 8.714], [10.08, 1.79, 8.571], [6.685, 6.858, 10.71], [6.416, 6.373, 9.184], [4.412, 10.348, 8.533], [3.906, 3.559, 8.054], [4.159, 0.345, 6.997], [8.536, 7.391, 12.68], [4.032, 7.564, 11.033], [9.396, 4.462, 7.295], [0.565, 2.456, 13.433], [4.261, 1.584, 10.705], [6.806, 7.455, 6.688], [1.114, 6.364, 7.582], [6.284, 1.548, 9.068], [2.072, 2.208, 9.171], [2.573, 7.153, 5.553], [4.028, 4.717, 9.175], [5.128, 5.672, 8.522], [0.124, 3.427, 10.539], [10.106, 8.006, 9.813], [6.64, 1.864, 7.502], [7.368, 5.939, 6.433], [3.166, 3.375, 12.595], [-0.006, 10.295, 11.805], [7.999, 4.99, 11.943], [8.499, 6.999, 14.254], [9.496, 8.738, 6.76], [3.752, 9.564, 6.105], [1.523, 3.654, 7.061], [2.482, 9.215, 13.428], [0.586, 2.096, 9.812], [4.464, 4.217, 10.644], [0.493, 5.216, 5.365], [5.971, 3.241, 20.748], [6.892, 3.44, 7.225], [8.579, 2.877, 13.701], [9.544, 8.254, 8.321], [1.056, 6.641, 5.99], [9.414, 6.666, 10.425], [9.791, 9.213, 10.821], [0.706, 0.843, 10.823], [3.296, 7.754, 7.969], [2.926, 1.389, 6.844], [8.011, 1.134, 7.105], [9.386, 0.535, 12.736], [4.411, 2.867, 11.68], [10.473, 7.84, 5.808], [5.292, 7.533, 6.072], [9.605, 1.288, 7.077], [10.063, 10.273, 6.695], [5.163, 0.578, 9.798], [0.107, 3.94, 6.357], [7.954, 8.522, 6.218], [10.096, 2.412, 5.968], [5.504, 7.06, 13.967], [0.205, 1.629, 18.54], [8.068, 8.699, 18.832], [2.02, 4.998, 22.611], [8.74, 1.496, 23.993], [2.038, 3.201, 18.895], [4.738, 8.502, 22.417], [3.493, 1.499, 24.002], [6.154, 3.248, 22.892], [8.112, 1.229, 19.203], [2.078, 6.954, 19.037], [9.203, 1.547, 17.14], [9.991, 5.001, 22.407], [8.587, 3.486, 20.202], [9.99, 1.5, 22.41], [4.789, 3.252, 24.369], [5.632, 10.267, 20.468], [4.739, 1.502, 22.415], [0.907, 6.749, 22.892], [5.711, 8.269, 18.58], [8.519, 6.319, 20.2], [9.798, 1.139, 15.348], [9.988, 8.5, 22.408], [2.019, 8.501, 22.612], [0.585, 8.356, 18.638], [10.037, 3.251, 24.367], [7.597, 10.25, 24.416], [7.597, 6.744, 24.422], [6.495, 10.239, 18.265], [6.154, 10.249, 22.894], [5.78, 1.83, 18.657], [3.046, 7.393, 17.423], [2.346, 3.249, 24.428], [1.493, 10.118, 19.088], [9.756, 1.641, 20.37], [2.902, 8.872, 19.682], [2.348, 10.249, 24.427], [0.66, 3.703, 15.774], [3.492, 8.499, 24.004], [7.269, 1.498, 22.601], [4.739, 5.006, 22.417], [2.019, 1.499, 22.614], [3.042, 1.969, 14.882], [0.906, 3.248, 22.896], [0.646, 3.197, 20.702], [2.759, 6.886, 15.579], [6.027, 6.761, 20.67], [10.038, 10.245, 24.367], [8.743, 8.495, 23.994], [10.048, 5.076, 20.31], [7.596, 3.246, 24.416], [4.556, 1.615, 20.332], [4.693, 8.357, 20.326], [0.905, 10.248, 22.896], [10.055, 5.163, 16.464], [7.269, 4.999, 22.602], [1.668, 10.445, 17.124], [3.458, 3.325, 20.449], [2.802, 1.074, 19.701], [7.266, 8.497, 22.609], [3.492, 4.998, 24.003], [10.038, 6.746, 24.364], [8.742, 4.996, 23.992], [0.856, 6.466, 20.726], [0.34, 4.705, 18.46], [4.789, 6.75, 24.379], [0.372, 10.497, 20.712], [2.346, 6.749, 24.423], [4.556, 5.009, 20.182], [0.66, 6.718, 16.324], [8.028, 10.456, 16.988], [4.791, 10.251, 24.373], [6.152, 6.746, 22.9], [2.924, 2.287, 17.432], [9.537, 8.435, 17.086], [7.337, 6.968, 18.959], [4.841, 10.563, 17.04], [7.117, 3.197, 19.026], [5.709, 8.306, 12.958], [1.351, 5.014, 13.164], [6.246, 4.926, 18.78], [3.187, 0.678, 16.283], [9.211, 5.55, 14.601], [5.738, 2.807, 12.542], [8.45, 6.421, 17.475], [2.485, 7.57, 13.579], [2.782, 9.751, 14.935], [2.058, 3.557, 14.337], [3.537, 6.682, 20.512], [4.65, 7.383, 15.266], [6.823, 4.221, 13.574], [3.004, 4.94, 15.246], [3.011, 4.995, 18.765], [10.042, 4.196, 12.373], [8.184, 3.262, 17.349], [8.97, 8.23, 15.097], [3.14, 5.857, 12.052]]}, "notes_on_the_results": {"known_limit": "Where our DFT code holds a lanthanide's 4f shell in the core, it uses pslibrary's PAW files with an added f projector. That projector was set by agreement with VASP, so a repeat in VASP isn't wholly independent. "}, "run_times": ["melt and quench of 2 cells with the learned potential PET-MAD, 64 runs (168 atoms): 2,017 to 6,355 s each on 4 vCPUs (AMD EPYC, Intel Xeon).", "r²SCAN relaxation in our DFT code, 128 runs (168 atoms): 111 to 1,017 s each on 16 vCPUs (AMD EPYC, Intel Xeon).", "HSE06 single point in our DFT code, 4 runs (168 atoms): 610 to 1,222 s each on 16 vCPUs (AMD EPYC, Intel Xeon)."]}